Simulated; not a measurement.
{"material": "amorphous SiO₂/largely crystalline HfO₂ with an oxide layer of 75% Sn and 25% Ge", "family": "dipole layers between amorphous silica and largely crystalline hafnia", "design": {"dopant": "Sn", "codopant": "Ge", "share": 25}, "added_cations_1e14_per_cm2": {"Ge": 1.81, "Sn": 5.44}, "method": "Learned potentials made this structure. NEP89 quenched the two films, and PET-MAD relaxed them, and then, with every mass set to 25 u, melted the middle of the stack at 5000 K, held it at 3200 K for 4.5 ps, cooled it to 1400 K in 9 ps and then to 100 K, and relaxed it. r²SCAN at 500 eV (PAW, Γ point, dipole correction) then relaxed it for up to 12 steps, towards 0.12 eV/Å. Atoms tagged 0 stayed where the potentials put them, and those tagged 2 moved as one body. The undoped stacks' and crystalline oxides' values were calculated beforehand in the DFT code, with the same PAW files. A threshold shift is the vacuum step of a blank, which is the same stack with a layer of HfO₂, less this stack's.", "check_against_measurements": "This method missed its check: for six elements, differences between mean shifts were 0.32 V off, where 0.25 was allowed and predicting no change gives 0.44. That supports a large change's direction, and not its size. The other quantities are unchecked. No measured shift was compared for Ge. No measured shift was compared for Sn.", "limits": "There is no silicon channel, gate metal or fixed charge, and the layer was put at the interface by hand. The potentials have no explicit long-range electrostatics. PET-MAD's energies favour large dipoles more than r²SCAN's do, so it probably exaggerates differences between layers. The slab's free faces can set its gap. The melt's height is fixed by an assumed volume for each oxide, which the added thickness mostly repeats.", "note": "This is one small glass. Its step scatters from glass to glass by 0.6 to 1.2 V, depending on the layer, so only the mean of many is a prediction. A state's shares are as the DFT code divides it among the atoms, and another division would give other shares.", "zero_of_the_shifts": "The blank only adds HfO₂ to HfO₂, which should shift nothing, yet its vacuum step lies 0.26 ± 0.05 V from that of the stack with no layer, for an unknown cause. So the zero of these shifts is unsure by about that much, and those from the blank were mostly more negative than the measured ones.", "threshold_shift_of_all_cells_V": {"mean": 0.03, "standard_error": 0.074, "cells": 123, "mean_from_the_stack_with_no_layer": 0.295}, "r2SCAN": {"vacuum_step_hafnia_less_silica_eV": -1.989, "slab_gap_eV": 2.749, "highest_filled_state_shares": {"O": 0.95, "Si": 0.0, "Hf": 0.05, "Sn": 0.01, "Ge": 0.0}, "lowest_empty_state_shares": {"O": 0.6, "Si": 0.02, "Hf": 0.04, "Sn": 0.29, "Ge": 0.05}, "threshold_shift_V": 1.241, "largest_force_left_eV_per_angstrom": 0.101, "dopants": {"Ge": {"effective_coordination_number": 4.37, "oxygen_bond_angstrom": 1.8, "share_of_its_oxygens_on_Si": 0.0, "share_of_its_oxygens_on_Hf": 0.75}, "Sn": {"effective_coordination_number": 4.81, "oxygen_bond_angstrom": 2.015, "share_of_its_oxygens_on_Si": 0.29, "share_of_its_oxygens_on_Hf": 0.67}}, "Si_O_Si_bridges": 43, "oxygens_on_one_Si": 10, "O_O_bonds": 0}, "structure_from_the_learned_potentials": {"cell_angstrom": [10.5, 10.5, 29.0], "elements": "O Si Si O Si Si O O O O O O O O Si Si O Si O O Si O Si O O O O O O O O O Si Si Si Si O Si O O O O O O O O O Si Si Si O O Si O Si Si Si O O Si O Si O O O O O O O O Si O O O O Hf O Hf Hf O O Hf O O Hf O O O O O O O O O Hf O O O O Hf Hf O Hf Hf Hf O O Hf O Hf O O Hf Hf Hf O Hf O Hf Hf O Hf O O O O O O O O O O O O Hf O O Hf O O Hf Hf O O Sn Sn O Ge Sn Ge O O Sn O Sn O O O O O O O O O O O O Sn", "tags": "001111010100100111101010100001111000001110011111100001000101111000001001212112212111211222221112121212211222212222211212111111122121111222211212111111111111111111111111", "positions_angstrom": [[3.792, 8.636, 7.566], [7.759, 6.128, 5.833], [9.61, 1.167, 9.331], [9.941, 7.495, 11.978], [10.453, 8.782, 8.835], [0.942, 7.767, 11.406], [2.529, 9.743, 5.637], [3.853, 5.12, 9.708], [0.84, 8.974, 7.44], [9.64, 7.36, 8.892], [9.82, 1.981, 7.968], [0.315, 0.647, 5.948], [3.982, 5.921, 12.09], [5.934, 2.507, 5.542], [5.158, 8.145, 8.307], [4.944, 9.862, 10.591], [7.833, 3.93, 11.791], [3.212, 1.017, 9.015], [2.246, 4.044, 11.625], [5.305, 6.587, 7.925], [0.073, 1.205, 12.074], [7.894, 6.068, 7.444], [2.919, 5.375, 11.009], [7.062, 10.428, 5.497], [6.343, 3.108, 9.625], [6.581, 5.103, 5.385], [7.075, 1.338, 7.695], [5.059, 8.904, 5.259], [7.426, 7.683, 5.424], [5.258, 8.408, 9.889], [0.929, 8.771, 10.135], [6.08, 0.452, 10.125], [7.825, 3.511, 10.227], [0.003, 4.905, 5.972], [1.467, 10.311, 6.722], [2.9, 5.617, 5.766], [6.392, 8.9, 7.564], [5.436, 4.038, 5.85], [1.706, 6.436, 10.853], [4.322, 6.266, 16.64], [8.433, 1.999, 10.065], [0.161, 3.307, 5.818], [8.515, 2.015, 5.646], [7.564, 5.582, 16.154], [0.265, 1.309, 10.448], [1.596, 1.618, 12.518], [2.919, 2.146, 10.141], [8.383, 3.289, 13.2], [6.079, 1.608, 8.963], [7.073, 1.446, 6.076], [10.377, 5.223, 7.571], [4.625, 1.343, 8.274], [3.629, 8.592, 5.93], [8.626, 4.754, 9.503], [6.535, 8.962, 5.926], [9.963, 1.967, 6.348], [4.356, 5.309, 8.19], [10.061, 10.224, 12.396], [9.2, 5.596, 5.251], [2.722, 2.493, 11.726], [3.489, 10.21, 9.938], [4.118, 6.06, 13.668], [9.45, 10.075, 8.974], [1.372, 5.433, 5.298], [4.016, 4.548, 5.179], [2.956, 5.472, 7.391], [5.168, 4.098, 7.465], [2.117, 0.875, 7.795], [9.503, 2.201, 12.761], [3.246, 7.139, 5.358], [9.157, 5.873, 8.424], [7.082, 2.711, 13.968], [4.351, 7.414, 23.821], [2.608, 1.62, 18.05], [0.853, 10.228, 23.776], [6.154, 0.151, 19.697], [4.582, 9.087, 20.014], [0.853, 3.608, 22.286], [4.353, 8.86, 22.299], [5.842, 4.156, 18.135], [6.105, 5.023, 21.805], [2.591, 5.243, 19.785], [0.716, 6.406, 19.848], [7.874, 1.176, 19.701], [4.352, 3.608, 22.289], [10.373, 1.461, 16.823], [10.284, 9.507, 15.071], [6.105, 10.273, 21.815], [0.852, 4.974, 23.761], [7.85, 10.228, 23.776], [7.855, 4.975, 23.761], [2.603, 5.022, 21.805], [7.843, 3.982, 20.217], [7.976, 9.115, 20.182], [2.526, 0.189, 19.577], [7.85, 2.17, 23.817], [9.689, 4.114, 17.906], [7.85, 7.415, 23.82], [9.886, 6.953, 14.632], [6.102, 6.27, 23.391], [4.365, 7.806, 18.425], [4.35, 2.168, 23.819], [0.853, 8.862, 22.302], [0.817, 2.792, 18.041], [9.482, 5.291, 15.868], [2.603, 2.494, 22.004], [9.603, 7.747, 22.01], [7.852, 8.861, 22.3], [9.601, 10.274, 21.82], [6.233, 5.304, 19.743], [6.102, 7.747, 22.008], [2.602, 10.274, 21.817], [9.602, 6.269, 23.391], [9.601, 1.027, 23.4], [2.602, 6.27, 23.391], [0.775, 9.187, 20.12], [9.534, 5.114, 19.647], [0.852, 2.17, 23.816], [9.499, 0.135, 19.807], [6.102, 1.023, 23.398], [0.906, 4.474, 16.127], [0.876, 7.921, 18.491], [9.659, 9.524, 17.957], [4.353, 1.183, 19.868], [0.888, 3.843, 20.014], [5.691, 1.175, 17.767], [4.665, 3.193, 16.098], [9.601, 2.495, 22.006], [4.356, 10.226, 23.773], [4.384, 6.369, 19.895], [4.353, 4.974, 23.762], [4.238, 3.818, 20.134], [2.607, 9.209, 18.263], [0.646, 1.253, 19.513], [5.527, 9.238, 13.974], [9.603, 5.022, 21.804], [6.1, 2.495, 22.005], [7.851, 3.609, 22.287], [2.603, 7.748, 22.009], [5.274, 9.06, 16.083], [4.343, 2.658, 18.356], [2.602, 1.025, 23.399], [6.679, 9.47, 18.088], [0.852, 7.414, 23.82], [2.479, 5.564, 16.493], [7.932, 7.902, 18.523], [4.095, 2.395, 12.596], [6.196, 10.499, 16.537], [5.763, 4.953, 16.273], [9.574, 10.487, 16.385], [7.986, 6.424, 19.913], [9.118, 4.263, 14.259], [9.248, 8.735, 13.39], [2.596, 5.992, 14.39], [5.156, 2.577, 14.224], [6.208, 6.902, 18.261], [7.367, 8.81, 13.617], [1.773, 8.327, 12.748], [4.687, 7.489, 14.017], [1.506, 7.44, 16.39], [9.567, 6.888, 17.843], [4.899, 9.78, 12.181], [2.681, 4.119, 18.014], [7.89, 0.178, 15.956], [5.43, 0.677, 14.87], [5.076, 4.856, 14.245], [2.562, 6.71, 18.343], [1.258, 7.62, 14.49]]}, "structure_after_r2SCAN": {"cell_angstrom": [10.5, 10.5, 29.0], "elements": "O Si Si O Si Si O O O O O O O O Si Si O Si O O Si O Si O O O O O O O O O Si Si Si Si O Si O O O O O O O O O Si Si Si O O Si O Si Si Si O O Si O Si O O O O O O O O Si O O O O Hf O Hf Hf O O Hf O O Hf O O O O O O O O O Hf O O O O Hf Hf O Hf Hf Hf O O Hf O Hf O O Hf Hf Hf O Hf O Hf Hf O Hf O O O O O O O O O O O O Hf O O Hf O O Hf Hf O O Sn Sn O Ge Sn Ge O O Sn O Sn O O O O O O O O O O O O Sn", "tags": "001111010100100111101010100001111000001110011111100001000101111000001001212112212111211222221112121212211222212222211212111111122121111222211212111111111111111111111111", "positions_angstrom": [[3.792, 8.636, 7.566], [7.759, 6.128, 5.833], [9.674, 1.157, 9.332], [10.19, 7.398, 11.886], [10.481, 8.758, 8.822], [1.156, 7.682, 11.262], [2.529, 9.743, 5.637], [3.926, 4.938, 9.672], [0.84, 8.974, 7.44], [9.637, 7.36, 8.896], [9.82, 1.981, 7.968], [0.315, 0.647, 5.948], [4.246, 6.026, 11.869], [5.934, 2.507, 5.542], [5.158, 8.145, 8.307], [4.982, 9.867, 10.585], [7.973, 3.856, 11.817], [3.216, 1.029, 9.015], [2.537, 4.037, 11.792], [5.305, 6.587, 7.925], [0.24, 1.142, 12.014], [7.894, 6.068, 7.444], [3.097, 5.32, 10.986], [7.062, 10.428, 5.497], [6.402, 3.087, 9.656], [6.581, 5.103, 5.385], [7.075, 1.338, 7.695], [5.059, 8.904, 5.259], [7.426, 7.683, 5.424], [5.256, 8.412, 9.885], [1.074, 8.697, 10.018], [6.109, 0.455, 10.111], [7.896, 3.478, 10.233], [0.003, 4.905, 5.972], [1.467, 10.311, 6.722], [2.9, 5.617, 5.766], [6.392, 8.9, 7.564], [5.436, 4.038, 5.85], [1.864, 6.321, 10.73], [4.951, 6.168, 16.34], [8.506, 1.97, 10.09], [0.161, 3.307, 5.818], [8.515, 2.015, 5.646], [8.104, 5.598, 15.88], [0.38, 1.323, 10.395], [1.745, 1.582, 12.492], [2.956, 2.193, 10.122], [8.696, 3.304, 13.183], [6.085, 1.613, 8.955], [7.073, 1.446, 6.076], [10.377, 5.223, 7.571], [4.625, 1.343, 8.274], [3.629, 8.592, 5.93], [8.644, 4.748, 9.511], [6.535, 8.962, 5.926], [9.963, 1.967, 6.348], [4.356, 5.309, 8.19], [10.249, 10.141, 12.259], [9.2, 5.596, 5.251], [2.891, 2.454, 11.729], [3.511, 10.256, 9.992], [4.479, 6.029, 13.438], [9.505, 10.061, 9.023], [1.372, 5.433, 5.298], [4.016, 4.548, 5.179], [2.956, 5.472, 7.391], [5.168, 4.098, 7.465], [2.117, 0.875, 7.795], [9.621, 2.056, 12.745], [3.246, 7.139, 5.358], [9.157, 5.873, 8.424], [7.42, 2.992, 14.18], [5.007, 7.386, 23.488], [3.221, 1.618, 17.731], [1.509, 10.2, 23.443], [6.789, 0.13, 19.38], [5.294, 9.056, 19.632], [1.509, 3.581, 21.953], [5.009, 8.832, 21.966], [6.469, 4.12, 17.763], [6.761, 4.996, 21.472], [3.256, 5.258, 19.468], [1.367, 6.393, 19.534], [8.507, 1.163, 19.438], [5.008, 3.58, 21.955], [10.993, 1.465, 16.491], [10.871, 9.451, 14.814], [6.76, 10.246, 21.482], [1.508, 4.946, 23.428], [8.506, 10.2, 23.443], [8.511, 4.947, 23.428], [3.259, 4.994, 21.472], [8.477, 3.969, 19.886], [8.628, 9.087, 19.863], [3.132, 0.197, 19.251], [8.506, 2.142, 23.484], [10.218, 4.067, 17.618], [8.506, 7.387, 23.487], [10.373, 6.923, 14.508], [6.757, 6.242, 23.058], [5.005, 7.818, 18.02], [5.006, 2.14, 23.486], [1.509, 8.834, 21.968], [1.451, 2.827, 17.716], [10.019, 5.24, 15.712], [3.259, 2.466, 21.671], [10.259, 7.719, 21.677], [8.508, 8.833, 21.967], [10.257, 10.246, 21.487], [6.846, 5.278, 19.386], [6.757, 7.719, 21.675], [3.258, 10.247, 21.484], [10.258, 6.241, 23.058], [10.257, 0.999, 23.067], [3.258, 6.242, 23.058], [1.423, 9.188, 19.809], [10.152, 5.098, 19.347], [1.508, 2.142, 23.483], [10.133, 0.133, 19.493], [6.758, 0.995, 23.065], [1.496, 4.43, 15.976], [1.509, 7.914, 18.201], [10.32, 9.51, 17.648], [4.978, 1.16, 19.549], [1.511, 3.827, 19.673], [6.341, 1.179, 17.459], [5.062, 3.157, 15.838], [10.257, 2.467, 21.673], [5.012, 10.198, 23.44], [5.029, 6.352, 19.54], [5.009, 4.946, 23.429], [4.916, 3.81, 19.812], [3.233, 9.217, 17.959], [1.265, 1.248, 19.185], [5.891, 9.154, 13.845], [10.259, 4.994, 21.471], [6.756, 2.467, 21.672], [8.507, 3.581, 21.954], [3.259, 7.72, 21.676], [5.736, 9.077, 15.984], [4.962, 2.64, 18.049], [3.258, 0.997, 23.066], [7.446, 9.514, 17.745], [1.508, 7.386, 23.487], [3.078, 5.553, 16.221], [8.567, 7.882, 18.219], [4.313, 2.205, 12.512], [6.839, 10.485, 16.258], [6.351, 4.818, 15.865], [10.19, 10.491, 16.105], [8.608, 6.408, 19.603], [9.649, 4.236, 14.073], [9.589, 8.63, 13.314], [2.973, 5.936, 14.159], [5.516, 2.493, 14.01], [6.847, 6.923, 17.944], [7.7, 8.621, 13.505], [2.084, 8.29, 12.506], [5.019, 7.438, 13.898], [2.142, 7.473, 16.139], [10.191, 6.85, 17.541], [5.051, 9.752, 12.175], [3.317, 4.12, 17.738], [8.515, 0.13, 15.585], [6.012, 0.63, 14.622], [5.44, 4.796, 13.919], [3.203, 6.718, 18.027], [1.708, 7.664, 14.294]]}, "run_times": ["melt and quench of 2 cells with the learned potential PET-MAD, 64 runs (168 atoms): 3,478 to 8,667 s each on 4 vCPUs (AMD EPYC).", "r²SCAN relaxation, 128 runs (168 atoms): 98 to 833 s each on 16 vCPUs (AMD EPYC, Intel Xeon).", "HSE06 single point, 4 runs (168 atoms): 520 to 907 s each on 16 vCPUs (AMD EPYC, Intel Xeon)."]}